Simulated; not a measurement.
{"formula": "La2Rh4PtGe3", "space_group": "P-4m2", "property": "electric field gradients and quadrupole couplings", "method": {"name": "r²SCAN", "program": "dft", "known_error": "These runs use's own PAW data, which differ from the ground state's."}, "notes": ["The gradients are for atoms at rest. Vzz is the tensor's principal value of largest size. A coupling is the size of eQVzz/h, for the isotope's tabulated quadrupole moment Q (Stone, IAEA, INDC(NDS)-0833, 2021). A site's number counts its element's sites in the structure's order.", "Spin–orbit coupling is left out, which can move the gradients at and beside Pt. In our tests it moved some heavy elements' by next to nothing, and Bi's in Bi₂Se₃ by over half.", "We haven't compared a gradient at Pt with measurement, so the known error doesn't cover it."], "caution": "Some of these results are doubtful; see the notes after them.", "structure": {"cell": {"a": 4.233, "c": 10.458}, "sites": [["La", "2g", 0, 0.5, 0.2579], ["Rh", "1a", 0, 0, 0], ["Rh", "1b", 0.5, 0.5, 0], ["Rh", "2g", 0, 0.5, 0.6463], ["Pt", "1c", 0.5, 0.5, 0.5], ["Ge", "1d", 0, 0, 0.5], ["Ge", "2g", 0, 0.5, 0.8779]], "relaxed_in": "r²SCAN", "starting_structure": "a calculated one from the Alexandria database"}, "values": {"sites": {"La": {"Vzz_1e21_V_per_m2": 3.57, "asymmetry": 0.48, "isotope": "139La", "quadrupole_coupling_size_MHz": 17.8, "highest_NQR_line_MHz": 3.72}, "Rh1": {"Vzz_1e21_V_per_m2": 3.7, "asymmetry": 0.0}, "Rh2": {"Vzz_1e21_V_per_m2": 3.82, "asymmetry": 0.0}, "Rh3": {"Vzz_1e21_V_per_m2": -4.52, "asymmetry": 0.51}, "Pt": {"Vzz_1e21_V_per_m2": -4.19, "asymmetry": 0.0, "Vzz_axis": "along c"}, "Ge1": {"Vzz_1e21_V_per_m2": -8.02, "asymmetry": 0.0, "isotope": "73Ge", "quadrupole_coupling_size_MHz": 38.0, "highest_NQR_line_MHz": 6.34}, "Ge2": {"Vzz_1e21_V_per_m2": -6.18, "asymmetry": 0.1, "isotope": "73Ge", "quadrupole_coupling_size_MHz": 29.3, "highest_NQR_line_MHz": 4.88}}}, "ground_state": {"method": "r²SCAN", "program": "dft", "energy_above_hull_meV_per_atom": 102, "magnetic_order": "none"}, "notes_on_the_results": {"notes": ["By Löwdin's projections in the DFT code, Pt's d orbitals hold 8.99 electrons, and dxy + dx²−y² − (dxz + dyz)/2 − dz² is −0.04, with z along the axis of Vzz. These counts move charge from anions to cations, so they compare only between sites with like neighbours, and to about 0.03 electron. A positive imbalance makes Vzz more positive, but uneven p orbitals, which aren't counted, often outweigh it.", "The gradient at Pt is what is left of large parts that cancel.", "At La, Rh1, Rh2, Rh3, Ge1 and Ge2, a coarser mesh of k-points may change the gradient by up to a quarter, or by 0.04 × 10²¹ V/m² where it is small."]}, "run_times": {"this_property": ["r²SCAN single point with electric field gradients (10 atoms, 2,250 k-points): 4.1 min on 4 vCPUs (Intel Xeon).", "r²SCAN single point with electric field gradients on a coarser k-mesh as a check (10 atoms, 968 k-points): 85 s on 4 vCPUs (Intel Xeon).", "r²SCAN single point (10 atoms, 486 k-points): 75 s on 4 vCPUs (Intel Xeon).", "Together these used 27 vCPU-minutes."]}}